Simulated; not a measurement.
{"material": "amorphous SiO₂/largely crystalline HfO₂ with an oxide layer of 75% Dy and 25% Na", "family": "dipole layers between amorphous silica and largely crystalline hafnia", "design": {"dopant": "Na", "codopant": "Dy", "share": 75}, "added_cations_1e14_per_cm2": {"Dy": 5.44, "Na": 1.81}, "method": "Learned potentials made this structure. NEP89 quenched the two films, and PET-MAD relaxed them, and then, with every mass set to 25 u, melted the middle of the stack at 5000 K, held it at 3200 K for 4.5 ps, cooled it to 1400 K in 9 ps and then to 100 K, and relaxed it. r²SCAN in our DFT code at 500 eV (PAW, Γ point, dipole correction) then relaxed it for up to 12 steps, towards 0.12 eV/Å. Atoms tagged 0 stayed where the potentials put them, and those tagged 2 moved as one body. The undoped stacks' and crystalline oxides' values were calculated beforehand in our DFT code, with the same PAW files. A threshold shift is the vacuum step of a blank, which is the same stack with a layer of HfO₂, less this stack's. The learned potential is poor for open 4f shells, so it melted Y in place of Dy, and only the DFT relaxation tells the two apart. There Dy is trivalent, with its 4f electrons held in the core, so their levels are left out of the gap.", "check_against_measurements": "This method missed its check: for six elements, differences between mean shifts were 0.32 V off, where 0.25 was allowed and predicting no change gives 0.44. That supports a large change's direction, and not its size. The other quantities are unchecked. Measured with Dy alone, in other stacks: about −0.25 V from a 1 nm cap, of which an unknown share reached the interface (Van Elshocht et al., Journal of Vacuum Science and Technology B 27, 209, 2009). No measured shift was compared for Na.", "limits": "There is no silicon channel, gate metal or fixed charge, and the layer was put at the interface by hand. The potentials have no explicit long-range electrostatics. PET-MAD's energies favour large dipoles more than r²SCAN's do, so it probably exaggerates differences between layers. The slab's free faces can set its gap. The melt's height is fixed by an assumed volume for each oxide, which the added thickness mostly repeats.", "note": "This is one small glass. Its step scatters from glass to glass by 0.6 to 1.2 V, depending on the layer, so only the mean of many is a prediction. A state's shares are as our DFT code divides it among the atoms, and another division would give other shares.", "caution": "Some of these results are doubtful; see the notes after them.", "zero_of_the_shifts": "The blank only adds HfO₂ to HfO₂, which should shift nothing, yet its vacuum step lies 0.26 ± 0.05 V from that of the stack with no layer, for an unknown cause. So the zero of these shifts is unsure by about that much, and those from the blank were mostly more negative than the measured ones.", "threshold_shift_of_all_cells_V": {"mean": -0.84, "standard_error": 0.089, "cells": 127, "mean_from_the_stack_with_no_layer": -0.579}, "r2SCAN": {"vacuum_step_hafnia_less_silica_eV": -1.507, "slab_gap_eV": 4.169, "highest_filled_state_shares": {"O": 0.95, "Si": 0.02, "Hf": 0.01, "Dy": 0.02, "Na": 0.0}, "lowest_empty_state_shares": {"O": 0.4, "Si": 0.0, "Hf": 0.59, "Dy": 0.01, "Na": 0.0}, "threshold_shift_V": -0.417, "largest_force_left_eV_per_angstrom": 0.3, "dopants": {"Dy": {"effective_coordination_number": 5.08, "oxygen_bond_angstrom": 2.233, "share_of_its_oxygens_on_Si": 0.46, "share_of_its_oxygens_on_Hf": 0.5}, "Na": {"effective_coordination_number": 4.03, "oxygen_bond_angstrom": 2.346, "share_of_its_oxygens_on_Si": 0.0, "share_of_its_oxygens_on_Hf": 1.0}}, "Si_O_Si_bridges": 44, "oxygens_on_one_Si": 8, "O_O_bonds": 0}, "structure_from_the_learned_potentials": {"cell_angstrom": [10.5, 10.5, 29.0], "elements": "O O O O O Si O Si O O O O Si O Si O Si O Si O O O O Si O Si Si Si O Si O O O Si O Si Si O Si Si O O Si O O Si O Si O O O O O O O Si Si O O O O Si O O O O O O Si O O Si O O O O Hf O Hf Hf Hf Hf O O O O O O O Hf O O O O O O Hf O Hf Hf O O O O O O Hf O O O O Hf O Hf O O O Hf O Hf O O O O Hf O O O O O Hf Hf Hf O O Hf Hf O O Hf O Hf Hf Hf Dy O O O Dy Dy Dy O O O Na Na Dy O O Dy O O", "tags": "111010001010100110011111111010010001111111010010001100111010000001000010112111222221212221211121221211112122112121212222221122122212111112112112111111111111111111", "positions_angstrom": [[4.02, 1.86, 10.435], [2.482, 7.546, 9.711], [5.733, 6.141, 11.64], [7.817, 4.798, 8.019], [8.763, 2.858, 11.088], [1.522, 1.25, 6.269], [5.402, 3.393, 7.762], [4.64, 0.647, 6.4], [7.033, 8.432, 11.449], [2.52, 8.545, 5.449], [4.168, 4.808, 9.772], [1.077, 5.396, 6.749], [4.346, 0.524, 9.518], [9.558, 6.74, 7.981], [8.636, 4.002, 6.863], [9.499, 1.007, 9.413], [2.222, 7.545, 11.301], [3.071, 0.876, 6.155], [10.462, 2.067, 8.622], [2.929, 8.809, 11.969], [9.839, 0.71, 12.155], [7.564, 6.606, 9.844], [4.34, 1.611, 13.184], [10.023, 3.829, 10.76], [0.125, 10.322, 14.618], [9.775, 0.852, 13.791], [6.445, 9.91, 11.514], [1.106, 8.886, 6.166], [8.213, 6.335, 12.577], [4.436, 5.568, 5.767], [0.708, 10.421, 5.706], [0.563, 2.984, 9.843], [4.964, 9.688, 5.766], [10.241, 6.297, 6.561], [1.336, 2.779, 5.663], [7.176, 10.038, 14.371], [4.381, 5.304, 11.297], [7.486, 0.547, 11.056], [3.748, 2.43, 11.972], [8.911, 1.233, 10.928], [3.164, 6.233, 11.873], [9.628, 5.146, 9.993], [2.011, 4.146, 6.295], [0.003, 2.365, 14.051], [1.316, 8.785, 7.793], [4.153, 4.334, 8.247], [2.13, 2.583, 12.309], [5.995, 3.208, 6.238], [0.04, 7.7, 5.783], [4.352, 5.691, 7.388], [0.169, 4.287, 12.186], [6.13, 10.108, 15.673], [7.597, 3.036, 6.132], [9.241, 5.176, 5.894], [2.945, 10.233, 9.316], [1.04, 3.33, 13.202], [7.219, 6.835, 11.406], [9.753, 3.099, 7.604], [8.006, 8.707, 14.319], [5.626, 4.54, 5.373], [3.855, 8.33, 7.688], [4.02, 8.399, 6.058], [4.667, 7.1, 5.322], [5.421, 1.825, 5.634], [1.115, 1.322, 7.814], [5.257, 10.064, 10.444], [2.792, 3.655, 7.649], [5.012, 0.698, 7.984], [2.661, 8.774, 8.71], [3.067, 4.83, 5.253], [4.38, 3.93, 12.135], [8.626, 5.834, 8.949], [9.06, 3.189, 19.617], [8.071, 5.15, 17.773], [2.268, 1.999, 23.745], [5.286, 7.196, 15.14], [3.988, 9.454, 19.624], [7.388, 7.658, 16.904], [7.518, 8.397, 23.318], [2.266, 5.81, 22.223], [0.518, 8.398, 23.321], [0.518, 3.146, 23.32], [7.518, 6.924, 21.93], [9.526, 0.333, 20.066], [0.517, 9.648, 21.736], [5.629, 2.313, 16.497], [0.518, 1.675, 21.931], [5.769, 7.252, 23.744], [0.518, 4.398, 21.738], [5.598, 1.547, 18.446], [9.266, 9.691, 23.692], [1.764, 7.466, 14.513], [3.407, 8.018, 17.147], [3.392, 9.708, 15.068], [9.267, 1.999, 23.744], [0.716, 7.256, 11.698], [4.018, 8.396, 23.322], [7.517, 1.674, 21.93], [7.314, 3.477, 16.678], [5.767, 5.81, 22.222], [9.323, 8.229, 19.095], [3.776, 2.621, 19.048], [5.785, 5.616, 20.109], [0.571, 0.184, 17.92], [2.267, 7.25, 23.747], [2.253, 8.196, 19.653], [5.766, 0.561, 22.22], [9.267, 7.25, 23.746], [5.509, 0.391, 20.097], [2.25, 5.363, 19.988], [4.015, 4.396, 21.739], [2.234, 6.808, 18.149], [7.517, 9.647, 21.734], [5.454, 8.436, 16.727], [4.016, 9.646, 21.737], [3.668, 5.341, 17.786], [2.265, 9.692, 23.695], [2.267, 0.561, 22.221], [0.518, 6.924, 21.931], [9.268, 0.562, 22.219], [5.767, 2.001, 23.745], [5.767, 4.442, 23.697], [7.529, 1.104, 18.145], [9.325, 5.705, 20.094], [7.517, 3.146, 23.321], [4.018, 1.674, 21.932], [2.366, 2.063, 16.318], [4.017, 6.923, 21.934], [7.515, 4.397, 21.737], [2.264, 4.441, 23.697], [7.572, 4.688, 19.667], [9.268, 5.811, 22.222], [0.386, 9.312, 19.514], [6.212, 3.502, 18.706], [0.838, 2.78, 18.53], [2.32, 1.408, 18.237], [4.166, 4.524, 19.485], [9.267, 4.44, 23.694], [2.289, 0.31, 20.014], [9.417, 1.551, 18.482], [5.768, 9.692, 23.694], [0.331, 4.415, 19.633], [9.202, 6.909, 17.465], [4.018, 3.146, 23.322], [0.676, 3.564, 16.238], [9.21, 2.725, 16.676], [0.647, 7.913, 17.459], [9.509, 6.373, 15.524], [1.43, 9.164, 15.799], [7.443, 6.647, 14.694], [0.168, 6.376, 13.511], [4.038, 0.227, 17.864], [6.082, 10.084, 13.105], [6.821, 4.576, 15.249], [7.442, 9.332, 19.537], [4.539, 5.014, 15.635], [4.258, 1.115, 15.198], [8.182, 0.858, 14.26], [0.552, 5.361, 17.836], [3.708, 8.067, 13.756], [1.435, 4.43, 14.332], [5.448, 8.479, 18.77]]}, "structure_after_r2SCAN": {"cell_angstrom": [10.5, 10.5, 29.0], "elements": "O O O O O Si O Si O O O O Si O Si O Si O Si O O O O Si O Si Si Si O Si O O O Si O Si Si O Si Si O O Si O O Si O Si O O O O O O O Si Si O O O O Si O O O O O O Si O O Si O O O O Hf O Hf Hf Hf Hf O O O O O O O Hf O O O O O O Hf O Hf Hf O O O O O O Hf O O O O Hf O Hf O O O Hf O Hf O O O O Hf O O O O O Hf Hf Hf O O Hf Hf O O Hf O Hf Hf Hf Dy O O O Dy Dy Dy O O O Na Na Dy O O Dy O O", "tags": "111010001010100110011111111010010001111111010010001100111010000001000010112111222221212221211121221211112122112121212222221122122212111112112112111111111111111111", "positions_angstrom": [[4.171, 1.914, 10.295], [2.425, 7.607, 9.777], [5.508, 6.181, 11.542], [7.817, 4.798, 8.019], [8.912, 2.674, 11.229], [1.522, 1.25, 6.269], [5.402, 3.393, 7.762], [4.64, 0.647, 6.4], [6.767, 8.307, 11.606], [2.52, 8.545, 5.449], [4.055, 4.761, 9.764], [1.077, 5.396, 6.749], [4.427, 0.506, 9.51], [9.558, 6.74, 7.981], [8.636, 4.002, 6.863], [9.571, 0.955, 9.389], [2.279, 7.623, 11.383], [3.071, 0.876, 6.155], [10.462, 2.067, 8.622], [3.265, 8.675, 12.053], [10.188, 0.47, 12.042], [7.512, 6.681, 9.751], [4.484, 1.465, 13.006], [10.034, 3.778, 10.808], [0.744, 9.941, 14.403], [10.297, 0.48, 13.684], [6.549, 9.889, 11.585], [1.106, 8.886, 6.166], [7.98, 6.018, 12.362], [4.436, 5.568, 5.767], [0.708, 10.421, 5.706], [0.56, 3.015, 9.812], [4.964, 9.688, 5.766], [10.241, 6.297, 6.561], [1.336, 2.779, 5.663], [7.663, 9.761, 14.325], [4.244, 5.219, 11.276], [7.771, 0.273, 11.078], [3.881, 2.337, 11.85], [9.134, 1.065, 10.957], [2.993, 6.089, 11.868], [9.519, 5.088, 10.075], [2.011, 4.146, 6.295], [0.425, 2.03, 13.954], [1.316, 8.785, 7.793], [4.153, 4.334, 8.247], [2.251, 2.382, 12.008], [5.995, 3.208, 6.238], [0.04, 7.7, 5.783], [4.352, 5.691, 7.388], [0.319, 4.152, 12.207], [6.74, 9.767, 15.688], [7.597, 3.036, 6.132], [9.241, 5.176, 5.894], [3.028, 10.194, 9.374], [1.279, 3.087, 13.044], [7.063, 6.744, 11.31], [9.753, 3.099, 7.604], [8.314, 8.381, 14.009], [5.626, 4.54, 5.373], [3.855, 8.33, 7.688], [4.02, 8.399, 6.058], [4.667, 7.1, 5.322], [5.421, 1.825, 5.634], [1.115, 1.322, 7.814], [5.39, 10.18, 10.514], [2.792, 3.655, 7.649], [5.012, 0.698, 7.984], [2.661, 8.774, 8.71], [3.067, 4.83, 5.253], [4.403, 3.873, 12.13], [8.626, 5.834, 8.949], [9.636, 2.689, 19.36], [8.62, 4.695, 17.516], [2.831, 1.455, 23.477], [5.782, 6.717, 15.048], [4.522, 8.893, 19.332], [7.947, 7.279, 16.685], [8.081, 7.852, 23.05], [2.829, 5.266, 21.955], [1.08, 7.853, 23.053], [1.081, 2.602, 23.052], [8.081, 6.379, 21.662], [10.094, -0.178, 19.805], [1.08, 9.104, 21.468], [6.162, 1.903, 16.219], [1.081, 1.131, 21.662], [6.332, 6.707, 23.476], [1.081, 3.854, 21.47], [6.184, 1.032, 18.163], [9.828, 9.146, 23.424], [2.503, 7.056, 14.557], [3.908, 7.734, 17.193], [4.206, 9.138, 15.0], [9.83, 1.455, 23.476], [0.812, 7.456, 11.952], [4.581, 7.852, 23.053], [8.079, 1.13, 21.662], [7.901, 3.002, 16.417], [6.33, 5.266, 21.954], [9.868, 7.721, 18.906], [4.364, 2.139, 18.776], [6.346, 5.097, 19.846], [1.159, -0.315, 17.664], [2.83, 6.706, 23.478], [2.749, 7.634, 19.521], [6.329, 0.017, 21.952], [9.83, 6.705, 23.478], [6.061, -0.115, 19.815], [2.81, 4.852, 19.727], [4.578, 3.852, 21.471], [2.738, 6.329, 17.955], [8.08, 9.103, 21.466], [5.902, 8.06, 16.523], [4.578, 9.102, 21.469], [4.216, 4.912, 17.533], [2.828, 9.147, 23.426], [2.83, 0.017, 21.953], [1.081, 6.38, 21.663], [9.83, 0.017, 21.951], [6.33, 1.456, 23.477], [6.33, 3.898, 23.428], [8.122, 0.648, 17.873], [9.883, 5.194, 19.831], [8.08, 2.602, 23.053], [4.58, 1.13, 21.663], [2.916, 1.452, 16.073], [4.58, 6.379, 21.666], [8.078, 3.853, 21.469], [2.827, 3.897, 23.429], [8.135, 4.174, 19.407], [9.831, 5.266, 21.954], [0.948, 8.798, 19.268], [6.797, 2.99, 18.447], [1.444, 2.28, 18.308], [2.923, 0.909, 18.024], [4.73, 4.04, 19.21], [9.83, 3.895, 23.426], [2.85, -0.223, 19.749], [10.007, 1.053, 18.233], [6.331, 9.148, 23.426], [0.886, 3.917, 19.375], [9.694, 6.489, 17.25], [4.58, 2.602, 23.054], [1.299, 3.032, 16.058], [9.82, 2.282, 16.486], [1.196, 7.489, 17.247], [10.032, 6.081, 15.281], [2.112, 8.858, 15.7], [7.931, 6.275, 14.501], [0.897, 6.1, 13.575], [4.618, -0.264, 17.61], [6.434, 10.186, 13.218], [7.44, 4.138, 15.016], [8.0, 8.864, 19.265], [5.146, 4.47, 15.411], [4.861, 0.671, 14.913], [8.757, 0.495, 14.286], [1.113, 4.864, 17.574], [4.329, 7.579, 13.53], [1.908, 4.057, 14.179], [6.051, 7.971, 18.557]]}, "notes_on_the_results": {"known_limit": "Where our DFT code holds a lanthanide's 4f shell in the core, it uses pslibrary's PAW files with an added f projector. That projector was set by agreement with VASP, so a repeat in VASP isn't wholly independent. "}, "run_times": ["melt and quench of 2 cells with the learned potential PET-MAD, 64 runs (162 atoms): 2,286 to 7,151 s each on 4 vCPUs (AMD EPYC, Intel Xeon).", "r²SCAN relaxation in our DFT code, 127 runs (162 atoms): 120 to 1,140 s each on 16 vCPUs (AMD EPYC, Intel Xeon).", "HSE06 single point in our DFT code, 4 runs (162 atoms): 818 to 1,476 s each on 16 vCPUs (Intel Xeon)."]}